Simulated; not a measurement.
{"formula": "Cu3B6O12·H2O", "space_group": "Fdd2", "property": "Bader charges", "method": {"name": "r²SCAN+U (U = 3 eV on Cu), with Bader's analysis of the density", "program": "our DFT code", "known_error": "In our tests on over 100 crystals, our DFT code's and VASP's mean charges of an element differed by 0.01 e in the median, and by about 0.3 e at most, in perchlorates, where our DFT code's match a calculation with all the electrons."}, "notes": ["Sites are numbered by element in the order of the structure's list, and are given only where an element's atoms differ by 0.05 e or more.", "A Bader charge is not an oxidation state: in a salt it's usually smaller, and in an alloy it also counts how the atoms share the space.", "Our own script averages the atoms' charges, and gives any maximum of the density on a bond between two like atoms of a non-metal or metalloid to those atoms.", "The remaining notes are on the crystal's structure and ground state.", "In our tests on ten oxides and oxychlorides of divalent Cu, the gap in r²SCAN with a U missed measured ones by 0.4 eV on average, and was from 1.0 too narrow to 0.4 too wide.", "r²SCAN+U can choose the wrong magnetic order, or give one to a crystal that really has none."], "caution": "The crystal's structure or ground state is in some doubt; see the notes after the results.", "values": {"mean_charges_e": {"Cu": 1.28, "H": 0.61, "B": 2.44, "O": -1.51}, "charges_of_unlike_sites_e": {"O1": -1.21, "O2": -1.53, "O3": -1.54, "O4": -1.53, "O5": -1.55, "O6": -1.55, "O7": -1.53}, "mean_basin_volumes_Å3": {"Cu": 10.4, "H": 2.1, "B": 1.1, "O": 11.3}}, "structure": {"cell": {"a": 16.151, "b": 16.573, "c": 5.649}, "sites": [["Cu", "8a", 0, 0, 0], ["Cu", "16b", 0.0903, 0.1717, 0.611], ["H", "16b", 0.0241, 0.0419, 0.4727], ["B", "16b", 0.0173, 0.3322, 0.6805], ["B", "16b", 0.0833, 0.2706, 0.0402], ["B", "16b", 0.122, 0.3776, 0.3601], ["O", "8a", 0, 0, 0.3778], ["O", "16b", 0.0026, 0.2488, 0.6066], ["O", "16b", 0.0416, 0.3855, 0.4806], ["O", "16b", 0.0606, 0.1376, 0.2838], ["O", "16b", 0.0824, 0.3332, 0.8589], ["O", "16b", 0.1156, 0.0488, 0.99], ["O", "16b", 0.1216, 0.1963, 0.9416]], "relaxed_in": "r²SCAN+U (U = 3 eV on Cu)", "starting_structure": "a calculated one from the Materials Project"}, "ground_state": {"method": "r²SCAN+U", "program": "our DFT code", "energy_above_hull_meV_per_atom": 21, "magnetic_order": "ferrimagnetic", "kind_of_order_is_decided_in_this_method": false}, "notes_on_the_results": {"notes": ["The remaining notes are on the crystal's structure and ground state.", "The magnetic order is undecided, since the lowest states are too close to rank with confidence.", "The gap depends on the order: in r²SCAN+U and on the same k-points, another state, with opposed spins and no net moment, has a gap that is 0.09 eV wider."]}, "run_times": {"this_property": ["Our DFT code, r²SCAN+U single point with Bader charges (48 atoms, 160 k-points, spin-polarised): 3.0 min on 16 vCPUs (AMD EPYC)."]}}